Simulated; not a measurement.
{"formula": "CsRb2MoF6", "space_group": "P2_1/c", "property": "refractive index and optical absorption", "method": {"name": "r²SCAN+U by independent particles, moved to HSE06's gap, without excitons, local fields, phonons or spin–orbit coupling", "program": "dft", "known_error": "We have no test on magnets, and in our tests on 54 other crystals with direct gaps over 1.2 eV, it missed the refractive index measured below the gap by 3% on average."}, "notes": ["In a magnet one shift for all transitions is crude, and those within an ion's own shell, which colour many such crystals, are missing.", "The onsets share the error of HSE06's gap. In our one test on a magnet of a 4d or 5d metal HSE06's gap was about 2 eV wider than the measured one, and in 44 magnetic insulators of 3d metals it missed by 0.7 eV on average.", "The remaining notes are on the crystal's structure and ground state.", "The gap in r²SCAN+U may be too narrow, but a U on Mo or W can also open a gap in a crystal that is really a metal.", "r²SCAN+U can choose the wrong magnetic order, or give one to a crystal that really has none."], "caution": "Some of these results are doubtful; see the notes after them.", "values": {"refractive_index_at_long_wavelengths": 1.51, "electronic_permittivity": 2.28, "refractive_index_at_589_nm": 1.52, "birefringence_at_long_wavelengths": 0.005, "birefringence_at_589_nm": 0.005, "abbe_number": 65, "onset_of_direct_absorption_at_1_per_μm_eV": 6.36, "onset_above_band_gap_eV": 2.51, "onset_of_direct_absorption_at_10_per_μm_eV": 8.24, "direct_absorption_at_589_nm_per_μm": 0, "efficiency_of_an_ideal_solar_cell_0.5_μm_thick_by_direct_absorption_percent": 0.0}, "structure": {"cell": {"a": 6.509, "b": 6.944, "c": 11.154, "beta": 124.31}, "sites": [["Cs", "2a", 0, 0, 0], ["Rb", "4e", 0.2234, 0.0479, 0.7398], ["Mo", "2d", 0.5, 0, 0.5], ["F", "4e", 0.2014, 0.1598, 0.4635], ["F", "4e", 0.2647, 0.7379, 0.9134], ["F", "4e", 0.4137, 0.0794, 0.2974]], "relaxed_in": "r²SCAN+U (U = 2.7 eV on Mo)", "starting_structure": "a calculated one from the Alexandria database"}, "ground_state": {"method": "r²SCAN+U", "program": "dft", "energy_above_hull_meV_per_atom": 25, "magnetic_order": "ferromagnetic", "kind_of_order_is_decided_in_this_method": false}, "notes_on_the_results": {"notes": ["Every transition is moved down by 0.04 eV, which makes the least direct gap 3.88 eV, as in HSE06. The band gap in HSE06 is 3.85 eV, and without phonons nothing is absorbed between the two.", "The transition across r²SCAN+U's least direct gap, at Γ, is forbidden or nearly so: its Kane energy 2|p|²/m is under 0.01 eV. No transition at that point up to 3.0 eV higher has a mean Kane energy of 1 eV.", "Direct absorption that is under 1 per μm, but can still matter in a thick piece, begins at the least direct gap of 3.88 eV.", "Some polarisation reaches 1 per μm at 6.23 eV, but from 6.76 to 7.19 eV none does, and only at 7.39 eV do they all. The first polarisation lies at 14° from a and the last at 5° from a, 19° apart. In between, the strongest absorption falls back to 0.65 per μm, at 7.07 eV.", "Up to 11 eV, the mean ε₂, smoothed by 0.1 eV, has peaks of 3.1 at 8.7 eV and 2.5 at 9.5 eV.", "A weaker band lies below the main absorption, and the onset at 1 per μm may be either's.", "The remaining notes are on the crystal's structure and ground state.", "The magnetic order is undecided, since the lowest states are too close to rank with confidence.", "The gap depends on the order: in r²SCAN+U and on the same k-points, another state, with opposed spins and no net moment, has a gap that is 0.08 eV wider."]}, "run_times": {"this_property": ["HSE06 single point with band energies (20 atoms, 18 k-points, bands at 6 k-points, spin-polarised): 61 s on 16 vCPUs (Intel Xeon).", "PBEsol+U single point (20 atoms, 8 k-points, spin-polarised): 10 s on 4 vCPUs (Intel Xeon).", "HSE06 single point (20 atoms, 18 k-points, spin-polarised): 40 s on 16 vCPUs (Intel Xeon).", "r²SCAN+U single point with independent-particle optics (20 atoms, 100 k-points, 50-point k-mesh for the optics, 176 bands, k·p interpolation between the k-points, spin-polarised): 83 s on 16 vCPUs (Intel Xeon).", "r²SCAN+U single point with independent-particle optics (20 atoms, 100 k-points, 1 k-point for the optics, 52 empty bands, spin-polarised): 83 s on 16 vCPUs (Intel Xeon).", "Together these used 72 vCPU-minutes."]}}